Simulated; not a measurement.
{"formula": "C14H9CuN6S", "space_group": "P-1", "property": "Bader charges", "method": {"name": "r²SCAN+rVV10, with Bader's analysis of the density", "program": "our DFT code", "known_error": "In our tests on over 100 crystals, our DFT code's and VASP's mean charges of an element differed by 0.01 e in the median, and by about 0.3 e at most, in perchlorates, where our DFT code's match a calculation with all the electrons."}, "notes": ["Sites are numbered by element in the order of the structure's list, and are given only where an element's atoms differ by 0.05 e or more.", "A Bader charge is not an oxidation state: in a salt it's usually smaller, and in an alloy it also counts how the atoms share the space.", "Our own script averages the atoms' charges, and gives any maximum of the density on a bond between two like atoms of a non-metal or metalloid to those atoms.", "The remaining notes are on the crystal's structure and ground state.", "r²SCAN+rVV10 puts Cu's and Ag's filled d levels too high, so such a compound's gap is typically 0.6 to 1.1 eV too narrow, and can close."], "structure": {"cell": {"a": 5.629, "b": 8.407, "c": 13.746, "alpha": 84.65, "beta": 83.71, "gamma": 85.66}, "sites": [["Cu", "2i", 0.1018, 0.3456, 0.004], ["C", "2i", 0.0156, 0.9584, 0.8866], ["C", "2i", 0.1266, 0.8248, 0.3718], ["C", "2i", 0.1541, 0.0654, 0.8275], ["C", "2i", 0.1747, 0.7465, 0.6334], ["C", "2i", 0.2523, 0.5875, 0.6543], ["C", "2i", 0.3094, 0.7546, 0.8671], ["C", "2i", 0.3665, 0.35, 0.4299], ["C", "2i", 0.3806, 0.0134, 0.7863], ["C", "2i", 0.389, 0.6201, 0.0843], ["C", "2i", 0.4192, 0.6291, 0.3552], ["C", "2i", 0.4601, 0.8544, 0.8082], ["C", "2i", 0.4614, 0.1938, 0.4468], ["C", "2i", 0.4717, 0.8762, 0.2798], ["C", "2i", 0.4879, 0.5379, 0.6229], ["N", "2i", 0.0896, 0.8041, 0.9065], ["N", "2i", 0.1956, 0.6718, 0.3925], ["N", "2i", 0.2545, 0.9324, 0.3163], ["N", "2i", 0.3135, 0.8554, 0.5842], ["N", "2i", 0.4225, 0.3338, 0.9449], ["N", "2i", 0.4363, 0.273, 0.701], ["H", "2i", -0.0063, 0.7902, 0.6582], ["H", "2i", 0.051, 0.1329, 0.5981], ["H", "2i", 0.0867, 0.1881, 0.8129], ["H", "2i", 0.1621, 1.0046, 0.081], ["H", "2i", 0.1327, 0.5034, 0.6939], ["H", "2i", 0.1842, 0.3848, 0.4578], ["H", "2i", 0.3632, 0.6296, 0.8835], ["H", "2i", 0.353, 0.1029, 0.487], ["H", "2i", 0.3656, 0.1923, 0.2218], ["S", "2i", 0.1277, 0.5497, 0.1227]], "relaxed_in": "r²SCAN+rVV10", "starting_structure": "a measured one from the Crystallography Open Database"}, "values": {"mean_charges_e": {"Cu": 0.7, "C": 0.43, "N": -1.3, "H": 0.1, "S": 0.14}, "charges_of_unlike_sites_e": {"C1": 0.52, "C2": 1.19, "C3": 0.0, "C4": 0.55, "C5": -0.03, "C6": 0.52, "C7": -0.04, "C8": 0.0, "C9": 0.54, "C10": 1.16, "C11": 0.0, "C12": 0.53, "C13": 1.17, "C14": -0.02, "N1": -1.32, "N2": -1.27, "N3": -1.27, "N4": -1.29, "N5": -1.4, "N6": -1.27}, "mean_basin_volumes_Å3": {"Cu": 13.4, "C": 9.4, "N": 15.6, "H": 6.0, "S": 25.6}}, "ground_state": {"method": "r²SCAN+rVV10", "program": "our DFT code", "energy_above_hull_meV_per_atom": 238, "magnetic_order": "none"}, "run_times": {"this_property": ["Our DFT code, r²SCAN+rVV10 single point with Bader charges (62 atoms, 72 k-points): 58 s on 16 vCPUs (AMD EPYC)."]}}